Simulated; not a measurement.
{"formula": "Y3Si2S8At", "space_group": "C2/c", "property": "electric field gradients and quadrupole couplings", "method": {"name": "r²SCAN", "program": "dft", "known_error": "In our tests on 74 crystals, 83 quadrupole couplings of various elements lay typically 10% from the measured ones, and within 25% four times in five, though small ones can be far off."}, "notes": ["The gradients are for atoms at rest. Vzz is the tensor's principal value of largest size. A coupling is the size of eQVzz/h, for the isotope's tabulated quadrupole moment Q (Stone, IAEA, INDC(NDS)-0833, 2021). A site's number counts its element's sites in the structure's order.", "Spin–orbit coupling is left out, which can move the gradients at and beside At. In our tests it moved some heavy elements' by next to nothing, and Bi's in Bi₂Se₃ by over half.", "We haven't compared a gradient at At with measurement, so the known error doesn't cover it.", "The remaining notes are on the crystal's structure and ground state.", "Nearly all the compounds of At from which the hull is built are copies of like elements' compounds, so a missing competing phase is likelier than usual.", "Spin–orbit coupling, left out unless a result names it, is strong in At. In our r²SCAN tests it raised four astatides' formation energies by 0.2 eV per At atom, lowered KAtF₄'s by as much, and narrowed the astatides' gaps by up to 0.9 eV.", "The gap in r²SCAN is typically 20 to 30% too narrow, by our tests.", "With spin–orbit coupling a gap in r²SCAN is usually too narrow, so it needn't be nearer the real one than the gap without."], "caution": "Some of these results are doubtful; see the notes after them.", "structure": {"cell": {"a": 15.84, "b": 7.695, "c": 10.631, "beta": 99.65}, "sites": [["Y", "4e", 0, 0.1118, 0.25], ["Y", "8f", 0.2032, 0.3726, 0.6795], ["Si", "8f", 0.1579, 0.0395, 0.0237], ["S", "8f", 0.0692, 0.1632, 0.5298], ["S", "8f", 0.1428, 0.2507, 0.1444], ["S", "8f", 0.1475, 0.0987, 0.8279], ["S", "8f", 0.2185, 0.4346, 0.4127], ["At", "4e", 0, 0.5237, 0.25]], "relaxed_in": "r²SCAN", "starting_structure": "a guess, made by putting other elements into another crystal's structure, with its cell estimated from like compounds, by learned potentials and a fit to DFT's volumes"}, "values": {"sites": {"Y1": {"Vzz_1e21_V_per_m2": -4.38, "asymmetry": 0.44}, "Y2": {"Vzz_1e21_V_per_m2": -3.58, "asymmetry": 0.85}, "Si": {"Vzz_1e21_V_per_m2": -1.1, "asymmetry": 0.29}, "S1": {"Vzz_1e21_V_per_m2": 8.68, "asymmetry": 0.42, "Vzz_axis": "towards a neighbouring Si", "isotope": "33S", "quadrupole_coupling_size_MHz": 14.6, "highest_NQR_line_MHz": 7.49}, "S2": {"Vzz_1e21_V_per_m2": 9.21, "asymmetry": 0.29, "Vzz_axis": "towards a neighbouring Si", "isotope": "33S", "quadrupole_coupling_size_MHz": 15.5, "highest_NQR_line_MHz": 7.84}, "S3": {"Vzz_1e21_V_per_m2": 7.96, "asymmetry": 0.26, "Vzz_axis": "towards a neighbouring Si", "isotope": "33S", "quadrupole_coupling_size_MHz": 13.4, "highest_NQR_line_MHz": 6.75}, "S4": {"Vzz_1e21_V_per_m2": 6.64, "asymmetry": 0.53, "Vzz_axis": "towards a neighbouring Si", "isotope": "33S", "quadrupole_coupling_size_MHz": 11.1, "highest_NQR_line_MHz": 5.82}, "At": {"Vzz_1e21_V_per_m2": -55.8, "asymmetry": 0.19}}}, "ground_state": {"method": "r²SCAN", "program": "dft", "energy_above_hull_meV_per_atom": 26, "magnetic_order": "none"}, "notes_on_the_results": {"notes": ["By Löwdin's projections, S1's p orbital along the axis of Vzz holds 1.38 electrons, and the two across it 1.67 each on average; S2's p orbital along the axis of Vzz holds 1.38 electrons, and the two across it 1.67 each on average; S3's p orbital along the axis of Vzz holds 1.39 electrons, and the two across it 1.67 each on average. These counts move charge from anions to cations, so they compare only between sites with like neighbours, and to about 0.03 electron. In our tests such counts followed large changes of a gradient, but not always those of about 10%.", "Where the asymmetry is near 1, Vzz's sign and axis say little."]}, "run_times": {"this_property": ["r²SCAN single point with electric field gradients (28 atoms, 72 k-points): 34 s on 16 vCPUs (Intel Xeon).", "r²SCAN single point (28 atoms, 72 k-points): 41 s on 16 vCPUs (Intel Xeon).", "Together these used 20 vCPU-minutes."]}}